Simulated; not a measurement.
{"formula": "Bi2O2Se", "space_group": "C2/c", "property": "point defect", "of": {"defect": "interstitial H"}, "method": {"name": "r²SCAN+rVV10 supercell at one k-point, searched from several starting structures in PBEsol, corrected for its size, and set against HSE06's band edges", "program": "VASP 6.6.1, with our DFT code for the band edges and the permittivity, and pydefect 0.10.1 for the correction", "known_error": "Hydrogen's levels were 0.07 eV from measured ones on average in eight semiconductors; formation energies were 0.5 eV off for Schottky and Frenkel pairs, nearly all in halides, and a like calculation of neutral oxygen vacancies was 0.8 eV off."}, "notes": ["Charges from +1 to −1 were calculated, in a supercell of 50 atoms whose images lie 9.7 Å apart. There, at one mean-value k-point, away from Γ, VASP relaxed eleven defect structures with PBEsol, and then, with r²SCAN+rVV10, the best at each charge that the defect held. A relaxation stops, often at its first step in the second functional, once it is predicted to gain under 4 meV more in the first or 8 meV in the second, and that gain is counted. One that runs out of steps may have up to 50 meV left. The size correction (after Kumagai and Oba) uses a static permittivity of 26 to 99 by axis.", "Only its likeliest places were calculated, so a lower one may have been missed. Only the nearest neighbours are listed, so longer bonds may be left out.", "The remaining notes are on the crystal's structure and ground state.", "Without spin–orbit coupling, the gap in r²SCAN+rVV10 of a compound of Pb, Bi or Po can be far wider than the real one, as it is in PbTe and Bi₂Te₃.", "With spin–orbit coupling a gap in r²SCAN+rVV10 is usually too narrow, so it needn't be nearer the real one than the gap without."], "caution": "The crystal's structure or ground state is in some doubt; see the notes after the results.", "structure": {"cell": {"a": 9.985, "b": 6.789, "c": 6.963, "beta": 123.51}, "sites": [["Bi", "8f", 0.1355, 0.1845, 0.1679], ["O", "8f", 0.1146, 0.0965, 0.4808], ["Se", "4e", 0, 0.576, 0.25]], "relaxed_in": "r²SCAN+rVV10", "starting_structure": "a calculated one from the Alexandria database"}, "values": {"host_band_gap_eV": 1.61, "stable_charges": [1, 0], "transition_levels": [{"charges": "+1/0", "above_valence_band_eV": 1.61, "below_conduction_band_eV": 0.0, "kind": "shallow donor"}], "formation_energy_with_fermi_level_at_valence_band_top_eV": {"+1": -0.53, "0": 1.08, "-1": 2.94}, "formation_energy_with_fermi_level_in_mid_gap_eV": 0.27, "growth_for_these_energies": {"favours_the_defect": "most", "chemical_potentials_from_elements_at_0_K_eV": {"H": -0.71}, "in_equilibrium_with": ["H₂ gas at 1000 K and 1 bar"]}}, "ground_state": {"method": "r²SCAN+rVV10", "program": "our DFT code", "energy_above_hull_meV_per_atom": 127, "magnetic_order": "none"}, "repeats": [{"of": "the study of a defect", "report": ["With r²SCAN+rVV10, our DFT code recomputed the charge states that are stable or nearly so, on VASP's structures, with its own PAW files and elemental energies. The conditions of growth, the permittivity and HSE06's shift of the band edges weren't recomputed. Our DFT code's orbitals weren't examined, so VASP's runs decide which states count, and which of them move with a band edge. VASP's values are in brackets. Counting from the valence-band top, it has (+1/0) shallow, under 0.01 eV from the conduction-band bottom by a hydrogen-like model (shallow, under 0.01 eV from the conduction-band bottom by a hydrogen-like model). The defect's formation energy in mid-gap is 0.24 eV (0.27 eV), and its cost as H⁺ at the valence-band top is −0.56 eV (−0.53 eV). A shallow level comes from our DFT code's own mass, but the search for a deeper state wasn't repeated.", "VASP finds no acceptor level, and the states that our DFT code repeated give none. A shallow level is a hydrogen-like estimate from our DFT code's own mass, and the search for a deeper state wasn't repeated."], "run_times": {"this_calculation": ["Our DFT code, r²SCAN+rVV10 single point, 3 runs (1 k-point): from 29 s (51 atoms, charged cell) to 63 s (50 atoms) on 4 vCPUs (Intel Xeon), summing to 2.0 min.", "pydefect, finite-size charge corrections, 2 runs: 2 s each on 4 vCPUs (AMD EPYC).", "Our DFT code, r²SCAN+rVV10 single point with band energies, 2 runs (10 atoms, 100 k-points): 14 s (bands at 4 k-points) and 17 s (bands at 26 k-points) on 4 vCPUs (Intel Xeon).", "Together these used 10 vCPU-minutes."]}}], "notes_on_the_results": {"notes": ["Aligned by the mean electrostatic potential, HSE06's valence-band top lies 0.26 eV below r²SCAN+rVV10's, and its conduction-band bottom 0.09 eV above r²SCAN+rVV10's, whose gap is 1.26 eV with the supercell's settings. These values leave out spin–orbit coupling, which narrows the ground state's gap by 0.18 eV. Unless it is said below, a deep level stays put while those edges move, so its depth changes by that edge's shift.", "The level (+1/0) is shallow: no deeper state of its electron was found by a search that began in PBEsol, and a hydrogen-like model with a calculated band mass of 0.31 free-electron masses binds it by under 0.01 eV. No negative state was found to be stable in the gap (though the crossing (+1/−1) lies only 0.12 eV inside the conduction band).", "At a charge of +1, it has 1 O at 0.99 Å.", "At a charge of −1 it or the atoms near it can rearrange, but the best such structure that was found misses being stable by 0.25 eV where it comes nearest: it has 2 Bi at 1.91 to 2.16 Å.", "H₂ is taken as no richer than at 1000 K and 1 bar, and all else is at 0 K. Steam and hydrogen's other gaseous compounds are counted only as solids at 0 K, so in a crystal that hydrogen reduces easily the true formation energy is higher. With the Fermi level less than 0.53 eV above the valence-band top its energy is below zero, so it would form until it had pushed the Fermi level back.", "The remaining notes are on the crystal's structure and ground state.", "The crystal lies 127 meV per atom above another structure of this formula, one from the Materials Project in space group I4/mmm."]}, "run_times": {"this_property": ["Our DFT code, r²SCAN single point, 2 runs (10 atoms): 6 s (48 k-points) and 16 s (6×6×6 k-mesh) on 4 vCPUs (AMD EPYC).", "Our DFT code, r²SCAN single point with band energies, 3 runs (10 atoms, 48 k-points): from 7 s (bands at 48 k-points) to 12 s (bands at 98 k-points) on 4 vCPUs (AMD EPYC), summing to 26 s.", "Our DFT code, HSE06 single point with band energies (10 atoms, 80 k-points, bands at 8 k-points): 2.4 min on 16 vCPUs (AMD EPYC).", "Our DFT code, r²SCAN single point with band energies (10 atoms, 100 k-points, bands at 4 k-points): 19 s on 4 vCPUs (AMD EPYC).", "Our DFT code, r²SCAN DFPT Γ-point phonons, permittivity and Born charges with their ground state (10 atoms, 80 k-points, further k-points of its own for the field's response): 72 s on 16 vCPUs (AMD EPYC).", "pydefect, finite-size charge corrections, 11 runs: 2 s each on 4 vCPUs, summing to 22 s.", "Its runs, timed or not, include those on the perfect crystal, and any on an element, but not those behind its hull of competing phases."]}}